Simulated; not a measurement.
{"formula": "Ca3La2Ir3O14", "space_group": "C2/m", "property": "relaxed structure and formation energy", "method": {"name": "r²SCAN", "program": "our DFT code", "known_error": "On oxides and halides in our tests, it missed measured formation enthalpies by 0.07 eV per atom and volumes by 1% on average. Its competing phases and elements may have used any of our builds. Put on one zero, their energies agreed within 0.13 meV per atom in nine of ten, but about one magnetic run in fifty ended in another state."}, "notes": ["A learned potential took the relaxation's first steps, and DFT finished it. No distortion of lower symmetry was looked for, except any that an order of spins or orbitals brings, so the crystal may be unstable against one.", "The values with spin–orbit coupling rest on a further run, with no atom moved and the spins started along c. All the others leave it out. In our tests on six compounds, our DFT code and VASP differed by 0.01 eV per atom on average in the coupling's effect on the formation energy.", "The hull is built from a list of measured and predicted phases of these elements, in the same method. Most of those were relaxed by a learned potential and then loosely by DFT, which in a few left the potential's cell as it was.", "In our tests the cohesive energies of 22 transition metals missed by 0.4 eV per atom on average, and a compound carries its elements' errors in proportion.", "A label such as Ca1 counts that element's sites, in the structure's order.", "The formation energy is relative to fcc Ca, double hcp La, fcc Ir and O₂ molecules.", "Our list of phases has no other structure of this formula, so none was compared.", "Without a U, r²SCAN can turn an insulating oxide or halide with moments into a metal.", "The magnetic orders were compared without spin–orbit coupling, which is strong on Ir, and can change which is lowest.", "r²SCAN can give a metal moments that are too large, or that the real one lacks, and can choose the wrong order."], "caution": "Some of these results are doubtful; see the notes after them.", "values": {"formation_energy_eV_per_atom": -2.222, "energy_above_hull_meV_per_atom": 0, "cohesive_energy_eV_per_atom": 5.64, "band_gap_eV": 0.0, "states_at_fermi_level_per_eV_per_atom": 0.07, "unenhanced_sommerfeld_coefficient_mJ_per_K2_per_mol_of_atoms": 0.18, "density_g_per_cm3": 6.85, "volume_Å3_per_atom": 13.21, "magnetic_order": "antiferromagnetic", "kind_of_order_is_decided_in_this_method": true, "net_moment_μB_per_formula_unit": 0.0, "formation_energy_with_spin_orbit_eV_per_atom": -2.234, "band_gap_with_spin_orbit_eV": 0.0, "states_at_fermi_level_with_spin_orbit_per_eV_per_atom": 0.17, "dimensions_of_bonding": 3, "is_polar": false, "nearest_neighbours_Å": {"Ir–O": 1.9, "Ca–O": 2.22, "La–O": 2.31}, "neighbours": {"Ca1": "8 O (2 at 2.26, 4 at 2.49 and 2 at 2.89 Å)", "Ca2": "6 O (2 at 2.26 and 4 at 2.29 Å) [CaO₆ octahedron, angles 81 to 99°]", "Ca3": "8 O (2 at 2.22, 4 at 2.56 and 2 at 2.62 Å, the nearest two 180° apart) [distorted CaO₈ hexagonal bipyramid]", "La": "8 O at 2.31 to 2.80 Å", "Ir1 and Ir2": "6 O at 1.90 to 2.00 Å [IrO₆ octahedron, angles 80 to 100°]", "O1": "2 Ca at 2.22 and 2.26 Å and 2 La at 2.31 Å", "O2": "2 Ir at 1.97 Å (143° apart) and 2 Ca at 2.62 and 2.89 Å", "O3": "1 Ir at 1.91 Å, 1 Ca at 2.26 Å and 2 La at 2.51 Å", "O4": "2 Ir at 1.98 and 2.00 Å (137° apart), 1 Ca at 2.56 Å and 1 La at 2.80 Å", "O5": "1 Ir at 1.90 Å, 2 Ca at 2.29 and 2.49 Å and 1 La at 2.53 Å"}, "shortest_distances_of_other_pairs_Å": {"Ca–Ca": 3.7, "Ca–Ir": 3.7, "La–Ir": 3.7, "Ca–La": 3.71, "Ir–Ir": 3.71, "La–La": 3.74}, "lowest_mixture_of_other_formulas": [{"formula": "La2IrO6", "space_group": "P2_1/c", "share_of_atoms": 0.409, "formation_energy_eV_per_atom": -2.475, "structure_is_from": "Alexandria"}, {"formula": "Ca2Ir2O7", "space_group": "Fd-3m", "share_of_atoms": 0.25, "formation_energy_eV_per_atom": -1.795, "structure_is_from": "Alexandria"}, {"formula": "Ca5Ir3O12", "space_group": "P-62m", "share_of_atoms": 0.227, "formation_energy_eV_per_atom": -2.159, "structure_is_from": "OQMD"}, {"formula": "Ca3IrO6", "space_group": "R-3", "share_of_atoms": 0.114, "formation_energy_eV_per_atom": -2.364, "structure_is_from": "OQMD"}], "energy_above_that_mixture_meV_per_atom": -1}, "structure": {"cell": {"a": 12.807, "b": 7.485, "c": 7.398, "beta": 124.96}, "sites": [["Ca", "2a", 0, 0, 0], ["Ca", "2b", 0, 0.5, 0], ["Ca", "2c", 0, 0, 0.5], ["La", "4e", 0.25, 0.25, 0], ["Ir", "2d", 0, 0.5, 0.5], ["Ir", "4f", 0.25, 0.25, 0.5], ["O", "4i", 0.1204, 0, 0.8661], ["O", "4i", 0.1939, 0, 0.4701], ["O", "4i", 0.4082, 0, 0.1854], ["O", "8j", 0.1126, 0.2959, 0.542], ["O", "8j", 0.1365, 0.2671, 0.1882]], "relaxed_in": "r²SCAN", "before_relaxation": {"source": "a guess, made by putting other elements into another crystal's structure, and relaxing or resizing it with learned potentials", "space_group": "C2/m", "cell": {"a": 12.699, "b": 7.373, "c": 7.452, "beta": 124.44}, "sites": [["Ca", "2a", 0, 0, 0], ["Ca", "2b", 0, 0.5, 0], ["Ca", "2c", 0, 0, 0.5], ["La", "4e", 0.25, 0.25, 0], ["Ir", "2d", 0, 0.5, 0.5], ["Ir", "4f", 0.25, 0.25, 0.5], ["O", "4i", 0.1173, 0, 0.8596], ["O", "4i", 0.1951, 0, 0.4857], ["O", "4i", 0.4081, 0, 0.1856], ["O", "8j", 0.1121, 0.2987, 0.5393], ["O", "8j", 0.1368, 0.262, 0.189]]}}, "notes_on_the_results": {"notes": ["The states at the Fermi level are averaged over about 0.1 eV. Its bands overlap so little that this average may be what gives it most of them, so they and the Sommerfeld coefficient are only rough.", "Through its 8 O, Ca1 shares edges with 4 Ca, 4 La and 4 Ir. Through its 6 O, Ca2 shares edges with 2 Ca and 4 La, and corners with 6 Ir. Through its 8 O, Ca3 shares edges with 2 Ca, 4 La and 6 Ir. Through its 8 O, La shares edges with 6 Ca, 2 La and 4 Ir. Through its 6 O, Ir1 shares edges with 2 Ca and 4 La, and corners with 2 Ca and 4 Ir (Ir–O–Ir 137°). Through its 6 O, Ir2 shares edges with 4 Ca and 2 La, and corners with 2 Ca and 4 Ir (Ir–O–Ir 137 to 143°).", "It has no gap, as the valence and conduction bands overlap, by at least 0.05 eV.", "With spin–orbit coupling it has no gap, as the valence and conduction bands touch. Without it there is none, as they overlap by at least 0.05 eV."]}, "run_times": {"relaxation_and_ground_state": ["The learned potential PET-MAD, first guess at the structure, which DFT may not use (22 atoms): 15 s on 4 vCPUs (AMD EPYC).", "Our DFT code, r²SCAN single point (22 atoms, 3×3×3 k-mesh, spin-polarised): 22 s on 4 vCPUs (AMD EPYC).", "Our DFT code, r²SCAN single point, 18 runs: from 9 s (22 atoms, 105 k-points, light settings) to 95 s (44 atoms, 160 k-points, spin-polarised) on 16 vCPUs (AMD EPYC), summing to 10 min.", "Our DFT code, r²SCAN relaxation, 5 runs (spin-polarised): from 33 s (22 atoms, 5×5×5 k-mesh, 5 steps) to 72 s (44 atoms, 64 k-points, 5 steps) on 16 vCPUs (AMD EPYC), summing to 3.8 min.", "Our DFT code, r²SCAN single point with band energies, 3 runs (44 atoms, 160 k-points, spin-polarised): from 99 s (bands at 44 k-points) to 3.2 min (bands at 140 k-points) on 16 vCPUs (AMD EPYC), summing to 6.8 min.", "Our DFT code, r²SCAN single point with density of states (44 atoms, 32 k-points, 256-point k-mesh for the density of states, spin-polarised): 89 s on 16 vCPUs (AMD EPYC).", "Our DFT code, r²SCAN+SOC single point with density of states (44 atoms, 32 k-points, 256-point k-mesh for the density of states): 26 min on 16 vCPUs (AMD EPYC).", "Our DFT code, r²SCAN+SOC single point with band energies (44 atoms, 32 k-points, bands at 9 k-points): 10 min on 16 vCPUs (AMD EPYC).", "Together these used 15 vCPU-hours."]}}